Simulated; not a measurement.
{"formula": "Ca3SbN", "space_group": "P6_3/mmc", "property": "band gap", "method": {"name": "HSE06, without phonons or spin–orbit coupling, but for the values that name the coupling", "program": "dft", "known_error": "In our tests on 150 semiconductors to which it gave 1 to 4 eV, HSE06 missed the measured gap by 0.3 eV on average, and was up to about 1 eV too narrow in ionic ones."}, "notes": ["The change that spin–orbit coupling makes to the gap is from HSE06 made self-consistent with it.", "In our tests on 16 gaps under 4 eV, HSE06 with the coupling was 0.2 eV narrower than measured on average, and it can be 1 eV narrower in an ionic crystal."], "structure": {"cell": {"a": 6.84, "c": 5.949}, "sites": [["Ca", "6h", 0.8477, 0.6954, 0.25], ["Sb", "2c", "1/3", "2/3", 0.25], ["N", "2a", 0, 0, 0]], "relaxed_in": "r²SCAN", "starting_structure": "a calculated one from the Alexandria database"}, "values": {"band_gap_eV": 1.25, "gap_type": "indirect", "valence_top_at": "Γ", "conduction_bottom_at": "M", "least_direct_gap_eV": 1.51, "least_direct_gap_at": "Γ", "band_gap_with_spin_orbit_eV": 1.2, "least_direct_gap_with_spin_orbit_eV": 1.45}, "ground_state": {"method": "r²SCAN", "program": "dft", "energy_above_hull_meV_per_atom": 70, "band_gap_eV": 1.0, "band_gap_with_spin_orbit_eV": 0.96, "magnetic_order": "none"}, "notes_on_the_results": {"notes": ["The remaining notes are on the crystal's structure and ground state.", "The crystal lies 70 meV per atom above another structure of this formula, one from the Materials Project in space group Pm-3m."]}, "run_times": {"this_property": ["HSE06 single point with band energies, 2 runs (10 atoms, bands at 1 k-point): 8 s (3×3×3 k-mesh) and 15 s (80 k-points) on 16 vCPUs (AMD EPYC).", "HSE06+SOC single point with band energies (10 atoms, 3×3×3 k-mesh, bands at 1 k-point): 53 s on 16 vCPUs (AMD EPYC).", "Together these used 20 vCPU-minutes."]}}